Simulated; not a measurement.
{"formula": "SrAu3Bi3", "space_group": "P6_3/m", "property": "Bader charges", "method": {"name": "r²SCAN+rVV10, with Bader's analysis of the density", "program": "our DFT code", "known_error": "In our tests on over 100 crystals, our DFT code's and VASP's mean charges of an element differed by 0.01 e in the median, and by about 0.3 e at most, in perchlorates, where our DFT code's match a calculation with all the electrons."}, "notes": ["A Bader charge is not an oxidation state: in a salt it's usually smaller, and in an alloy it also counts how the atoms share the space.", "Our own script averages the atoms' charges, and gives any maximum of the density on a bond between two like atoms of a non-metal or metalloid to those atoms.", "Electrons between the atoms, as in an electride, count as an atom's unless the density has a maximum there.", "The values leave out spin–orbit coupling."], "structure": {"cell": {"a": 9.49, "c": 4.815}, "sites": [["Sr", "2c", "1/3", "2/3", 0.25], ["Au", "6h", 0.4707, 0.0647, 0.25], ["Bi", "6h", 0.2915, 0.2319, 0.25]], "relaxed_in": "r²SCAN+rVV10", "starting_structure": "a calculated one from the Alexandria database"}, "values": {"mean_charges_e": {"Sr": 1.46, "Au": -0.75, "Bi": 0.26}, "mean_basin_volumes_Å3": {"Sr": 18.9, "Au": 25.9, "Bi": 30.4}}, "ground_state": {"method": "r²SCAN+rVV10", "program": "our DFT code", "energy_above_hull_meV_per_atom": 2, "magnetic_order": "none"}, "run_times": {"this_property": ["Our DFT code, r²SCAN+rVV10 single point with Bader charges (14 atoms, 270 k-points): 21 s on 16 vCPUs (AMD EPYC)."]}}